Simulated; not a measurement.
{"formula": "Th2B2C3", "space_group": "Pnnm", "property": "optical response and colour of a metal", "method": {"name": "r²SCAN", "program": "dft", "known_error": "In our tests on 21 metals, its reflectance near 633 nm missed the measured one by 4 percentage points in the median, but by 19 to 28 in copper, TiN and AuAl₂, and in an earlier test by 38 in VN."}, "notes": ["The spectrum is that of independent particles, without local fields or spin–orbit coupling. The free electrons' damping isn't calculated, but taken as 0.1 eV. The transitions between bands are smeared by 0.1 eV, and their lifetimes, which would smooth peaks and dips, are left out.", "A reflectance is a flat surface's at normal incidence, and the colour is that of its mirror reflection in daylight. They and ε are means over polarisations. The film is free-standing and has that mean ε, and the sunlight is AM1.5G. The sphere is far smaller than the wavelength, and a value for a range is a mean over photon energy. The dip is the lowest clear local minimum from 390 to 750 nm, and its place is only rough.", "The lowest plasmon is taken as the first energy at which ε₁ rises through zero with an ε₂ under 2, or under 5 if that zero is sharp. The strongest peak of energy loss can lie far higher. Over 8 eV ε₁ often grazes zero, so the plasmon can be many eV wide, and another zero could have counted. Its energy hasn't been tested against measurement."], "values": {"unscreened_plasma_energy_of_free_electrons_eV": 2.94, "least_unscreened_plasma_energy_over_polarisations_eV": 1.37, "polarisation_of_plasmon_and_onset": "along a", "lowest_plasmon_eV": 15.92, "interband_onset_eV": null, "reflectance_percent": {"450 nm": 35, "550 nm": 43, "633 nm": 39, "650 nm": 38}, "permittivity_at_633_nm": {"ε1": 10, "ε2": 9.6}, "dip_in_reflectance": {"wavelength_nm": 660, "reflectance_percent": 38}, "interband_ε2": {"0.5 eV": 30, "0.75 eV": 30, "1 eV": 10, "1.25 eV": 7.0, "1.5 eV": 8.4, "2 eV": 10, "3 eV": 8.0, "5 eV": 8.7}, "colour_CIELAB": {"L*": 70, "a*": -5, "b*": 7, "C*": 9}, "sunlight_absorbed_by_an_opaque_piece_percent": 56, "daylight_through_a_10_nm_film_percent": 32, "width_of_hyperbolic_range_eV": 0.37, "absorption_of_a_small_sphere_in_water_um2_per_um3": {"400 to 700 nm": 15, "700 to 1350 nm": 8.0}, "mean_interband_ε2_from_800_to_2500_nm": 17}, "structure": {"cell": {"a": 3.997, "b": 13.129, "c": 3.66}, "sites": [["Th", "4g", 0.3571, 0.3562, 0], ["B", "4g", 0.3311, 0.0515, 0], ["C", "2a", 0, 0, 0], ["C", "4g", 0.3915, 0.1666, 0]], "relaxed_in": "r²SCAN", "starting_structure": "a calculated one from the Open Quantum Materials Database"}, "ground_state": {"method": "r²SCAN", "program": "dft", "energy_above_hull_meV_per_atom": 0, "magnetic_order": "none"}, "notes_on_the_results": {"notes": ["The free electrons' plasma energy is 2.94 eV (4.1 along a, 1.4 along b and 2.6 along c). The plasmon is given for light polarised along a, where the crystal conducts best. That polarisation's ε₁ first rises through zero at 1.86 eV, but with an ε₂ of 11 that is too damped to count as a plasmon. The lowest zero that is sharp, or has little loss, is the plasmon at 15.92 eV.", "Up to 8 eV, the mean ε₂ of the transitions between bands has local peaks of 37 at 0.6 eV and 15 at 2.2 eV. For light polarised along a, the ε₂ of the transitions between bands is already over 1 at 0.3 eV, the lowest energy that is looked at, so no onset is given. A clear window, in which it stays under 1 just above the plasmon, is looked for only where the plasmon lies under 5 eV.", "At 633 nm, by axis, ε is 0.50 + 10i along a, 23 + 13i along b and 6.4 + 5.8i along c. Depending on the polarisation, it reflects 42% along a, 47% along b and 27% along c, a contrast of 19 points by the unrounded values.", "The absorption of a small sphere of it in water has no strong, clear peak between 0.5 and 5 eV, but rises to 37 μm² per μm³ by 5 eV. The sphere's plasmon needs ε₁ near −3.5 and a small ε₂.", "From 0.82 eV to 1.19 eV the crystal is hyperbolic: ε₁ is negative for one polarisation and positive for another, and in both larger in size than ε₂. The loss matters least at 1.00 eV, where ε is −24 + 16i along a, 15 + 5.3i along b and −7.2 + 11i along c. Its lower end is set by the negative ε₁, and just beyond it ε is −41 + 42i along a. Its upper end is set by the negative ε₁, and just beyond it ε is −9.8 + 9.8i along a."]}, "run_times": {"this_property": ["r²SCAN single point with independent-particle optics (14 atoms, 324 k-points, 108 empty bands): 26 min on 4 vCPUs (AMD EPYC)."]}}